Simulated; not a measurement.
{"formula": "C6H4Ag2N2O5", "space_group": "P2_1/c", "property": "point defect", "of": {"defect": "O vacancy", "site": ["O", "4e", 0.1827, 0.5153, 0.2465]}, "method": {"name": "HSE06 supercell at one k-point, with the atoms held where r²SCAN+rVV10 left them after a search in PBEsol, and corrected for its size", "program": "VASP 6.6.1, with our DFT code for the band gap and the permittivities, and pydefect 0.10.1 for the correction", "known_error": "Seven anion vacancies' levels were 0.5 eV from measured ones on average."}, "notes": ["Charges from +2 to −2 were calculated, in a supercell of 228 atoms whose images lie 12.1 Å apart. There, at one mean-value k-point, away from Γ, VASP relaxed 15 defect structures with PBEsol, and then, with r²SCAN+rVV10, the best at each charge that the defect held. A relaxation stops, often at its first step in the second functional, once it is predicted to gain under 4 meV more in the first or 8 meV in the second, and that gain is counted. One that runs out of steps may have up to 50 meV left. The size correction (after Kumagai and Oba) uses a static permittivity taken as 5.9 to 6.5 by axis. In our DFT code's perturbation theory with r²SCAN a polar vibration is too near zero in frequency to fix the permittivity, and that vibration is taken as real and very soft. Of three sites it is on the one that is lowest at a charge of 0, by 0.38 and 0.44 eV in PBEsol. Its other charges were started only there, and on another site its levels may differ. Of the five sites that O has, only three were calculated.", "VASP then ran HSE06 on one of the defect's structures and on the perfect cell, with the atoms held. Those are the states that were stable in r²SCAN or might become so, and the hybrid hasn't tested any other charge. The valence-band top is the perfect cell's highest level, moved by r²SCAN's step from its k-point to the true top, and the gap of 2.9 eV is HSE06's by our DFT code.", "The remaining notes are on the crystal's structure and ground state.", "r²SCAN+rVV10 puts Cu's and Ag's filled d levels too high, so such a compound's gap is typically 0.6 to 1.1 eV too narrow, and can close."], "caution": "Some of these results are doubtful; see the notes after them.", "values": {"host_band_gap_eV": 2.9, "stable_charges": [0], "further_charges_may_be_stable": true, "transition_levels": []}, "structure": {"cell": {"a": 7.328, "b": 15.986, "c": 7.134, "beta": 113.2}, "sites": [["Ag", "4e", 0.0212, 0.1107, 0.4673], ["Ag", "4e", 0.2587, 0.604, 0.8402], ["C", "4e", 0.0412, 0.1891, 0.9873], ["C", "4e", 0.2276, 0.2194, 0.1588], ["C", "4e", 0.352, 0.0697, 0.2712], ["C", "4e", 0.3712, 0.1639, 0.285], ["C", "4e", 0.4225, 0.1697, 0.8276], ["C", "4e", 0.4347, 0.7247, 0.5473], ["O", "4e", 0.0121, 0.1112, 0.9759], ["O", "4e", 0.0681, 0.7423, 0.6337], ["O", "4e", 0.1827, 0.5153, 0.2465], ["O", "4e", 0.2732, 0.0374, 0.3819], ["O", "4e", 0.424, 0.0315, 0.1638], ["N", "4e", 0.255, 0.1981, 0.6834], ["N", "4e", 0.4616, 0.6927, 0.068], ["H", "4e", 0.1632, 0.5072, 0.372], ["H", "4e", 0.3259, 0.5241, 0.2868], ["H", "4e", 0.2993, 0.7031, 0.4263], ["H", "4e", 0.442, 0.1026, 0.8461]], "relaxed_in": "r²SCAN+rVV10", "starting_structure": "a measured one from the Crystallography Open Database"}, "ground_state": {"method": "r²SCAN+rVV10", "program": "our DFT code", "energy_above_hull_meV_per_atom": 235, "magnetic_order": "none"}, "notes_on_the_results": {"notes": ["The defect seems to be neutral at every Fermi level, with no level found in the gap. No positive state was found to be stable in the gap. No negative state was found to be stable in the gap.", "Counting from the valence-band top, the study from r²SCAN+rVV10's energies, in the same gap, has no level in the gap.", "At a charge of 0, its 2 nearest H (at first 0.98 Å away) move about 0.5 Å inwards, and two H have formed a bond of 0.76 Å.", "The study in r²SCAN has these doubts, which the hybrid hasn't tested. A separate search, for the crystal's doping limits, found this defect lower, with a formation energy at the valence-band top of −0.42 eV at a charge of +2 and 0.12 eV at +1, though perhaps on another site. So a stable charge or a level may be missing or wrong here.", "HSE06 often makes so wide a gap too narrow, by a few tenths of an eV or, in the widest, by over 2 eV, so levels may lie further from one edge or both than is given, and one just inside the true gap may be missed.", "The remaining notes are on the crystal's structure and ground state.", "Its volume ends 7% smaller than in the measured structure from which it began."]}, "run_times": {"this_property": ["Our DFT code, r²SCAN single point, 2 runs (76 atoms): 12 s (16 k-points) and 37 s (60 k-points) on 16 vCPUs (AMD EPYC).", "Our DFT code, r²SCAN single point with band energies, 3 runs (76 atoms): from 24 s (24 k-points, bands at 4 k-points) to 32 s (16 k-points, bands at 49 k-points) on 16 vCPUs (AMD EPYC), summing to 81 s.", "Our DFT code, HSE06 single point with band energies (76 atoms, 12 k-points, bands at 2 k-points): 6.3 min on 32 vCPUs (AMD EPYC).", "Our DFT code, r²SCAN DFPT Γ-point phonons, permittivity and Born charges with their ground state (76 atoms, 20 k-points, further k-points of its own for the field's response): 24 min on 16 vCPUs (AMD EPYC).", "Our DFT code, r²SCAN DFPT Γ-point phonons with their ground state (76 atoms, 84 k-points): 37 min on 16 vCPUs (Intel Xeon).", "pydefect, finite-size charge corrections, 10 runs: 3 to 4 s each on 4 vCPUs (AMD EPYC), summing to 34 s.", "Its runs, timed or not, include those on the perfect crystal, and the semilocal search for the defect's structures."]}}